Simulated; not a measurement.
{"formula": "ScPt3", "space_group": "Pm-3m", "property": "electron–phonon coupling and superconductivity", "method": {"name": "Harmonic phonons and their coupling to the electrons by linear response in PBEsol, with spin–orbit coupling, and then the isotropic Eliashberg equations, with an assumed μ* of 0.13, the conventional value (arXiv:cond-mat/9604124), which we take at the phonons' root mean square energy", "program": "dft", "known_error": "In our tests on 11 heavy superconductors it gave 0.4 to 3.4 times the measured transition temperatures, and typically 0.8 times."}, "notes": ["The mesh of phonons stands for a supercell 12 Å wide. The electrons' smearing of 0.4 eV, with which the phonons were calculated, can hide a weak charge-density wave. For the sums over the Fermi surface, the phonons and their coupling were interpolated onto a much denser mesh.", "A transition temperature of zero means that none was found down to 0.1 K.", "It's in PBEsol since we don't run r²SCAN's linear response with spin–orbit coupling."], "caution": "Some of these results are doubtful; see the notes after them.", "structure": {"cell": {"a": 3.978}, "sites": [["Sc", "1a", 0, 0, 0], ["Pt", "3c", 0, 0.5, 0.5]], "relaxed_in": "r²SCAN", "starting_structure": "a measured one from the Crystallography Open Database"}, "values": {"electron_phonon_coupling_lambda": 0.3, "lambda_by_the_element_that_moves": {"Sc": 0.02, "Pt": 0.28}, "three_lowest_branches_share_of_lambda_percent": 41, "most_strongly_coupled_share_of_the_zone_that_gives_half_of_lambda_percent": 46, "superconducting_temperature_K": 0.0, "superconducting_temperature_at_other_mu_star_K": {"0.10": 0, "0.16": 0}, "superconducting_temperature_anisotropic_K": 0.0, "sommerfeld_coefficient_with_phonon_enhancement_mJ_per_K2_per_mol_of_formula_units": 9.1, "states_of_both_spins_at_fermi_level_per_eV_per_atom": 0.75, "plasma_energy_eV": 4.6, "root_mean_square_fermi_speed_1e6_m_per_s": 0.41, "coupling_weighted_logarithmic_mean_phonon_energy_meV": 14, "coupling_weighted_root_mean_square_phonon_energy_meV": 15, "lambda_times_mean_square_phonon_energy_meV2": 71, "phonon_energy_below_which_half_of_lambda_lies_meV": 14, "highest_phonon_energy_meV": 34}, "ground_state": {"method": "r²SCAN", "program": "dft", "energy_above_hull_meV_per_atom": 0, "magnetic_order": "none"}, "notes_on_the_results": {"notes": ["The values aren't for the structure given, but for the one to which it relaxes again in PBEsol without spin–orbit coupling, where its volume is 2.0% smaller.", "With an eighth of the points on the mesh for the Fermi surface, λ comes out within 1%. The full mesh's density of states is within 3% of the converged one. The phonons' own mesh wasn't refined. The phonons were calculated directly at none of the wavevectors that would double the primitive cell, so an instability there could be missed."]}, "run_times": {"this_property": ["PBEsol single point (4 atoms, 128 k-points): 3 s on 4 vCPUs (AMD EPYC).", "PBEsol relaxation, 2 runs (4 atoms, 5 steps): 5 s (686 k-points) and 11 s (3,456 k-points) on 4 vCPUs (AMD EPYC).", "PBEsol+SOC DFPT electron–phonon coupling with its ground state, Boltzmann resistivity and Eliashberg equations (4 atoms, 9×9×9 k-mesh, 3×3×3 q-mesh, 24×24×24 fine k- and q-mesh): 5.4 min on 60 vCPUs (Intel Xeon).", "Together these used 5.4 vCPU-hours."]}}